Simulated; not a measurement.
{"formula": "Tm3Cu4Si4", "space_group": "Immm", "property": "optical response and colour of a metal", "method": {"name": "r²SCAN", "program": "our DFT code", "known_error": "In our tests on 21 metals, its reflectance near 633 nm missed the measured one by 4 percentage points in the median, but by 19 to 28 in copper, TiN and AuAl₂, and in an earlier test by 38 in VN."}, "notes": ["The spectrum is that of independent particles, without local fields or spin–orbit coupling. The free electrons' damping isn't calculated, but taken as 0.1 eV. The transitions between bands are smeared by 0.1 eV, and their lifetimes, which would smooth peaks and dips, are left out.", "A reflectance is a flat surface's at normal incidence, and the colour is that of its mirror reflection in daylight. They and ε are means over polarisations. The film is free-standing and has that mean ε, and the sunlight is AM1.5G. The sphere is far smaller than the wavelength, and a value for a range is a mean over photon energy. The dip is the lowest clear local minimum from 390 to 750 nm, and its place is only rough.", "r²SCAN puts the filled d bands of Cu too high, so any transitions from them begin too low, in a true metal by some tenths of an eV. The 4f electrons of Tm are held in the core, so every transition from or to them is missing.", "The lowest plasmon is taken as the first energy at which ε₁ rises through zero with an ε₂ under 2, or under 5 if that zero is sharp. The strongest peak of energy loss can lie far higher. Over 8 eV ε₁ often grazes zero, so the plasmon can be many eV wide, and another zero could have counted. Its energy hasn't been tested against measurement.", "The remaining notes are on the crystal's structure and ground state.", "Tm is calculated as trivalent, with its 4f electrons held in the core, so their moment and levels are left out. Its PAW file is pslibrary's, regenerated with an added f projector that was set by agreement with VASP."], "values": {"unscreened_plasma_energy_of_free_electrons_eV": 3.24, "least_unscreened_plasma_energy_over_polarisations_eV": 2.5, "polarisation_of_plasmon_and_onset": "along a", "lowest_plasmon_eV": 16.37, "interband_onset_eV": null, "reflectance_percent": {"450 nm": 48, "550 nm": 46, "633 nm": 50, "650 nm": 50}, "permittivity_at_633_nm": {"ε1": 7.2, "ε2": 21}, "dip_in_reflectance": {"wavelength_nm": 530, "reflectance_percent": 45}, "interband_ε2": {"0.5 eV": 39, "0.75 eV": 19, "1 eV": 16, "1.25 eV": 15, "1.5 eV": 15, "2 eV": 20, "3 eV": 16, "5 eV": 9.7}, "colour_CIELAB": {"L*": 74, "a*": 3, "b*": 0, "C*": 3}, "sunlight_absorbed_by_an_opaque_piece_percent": 51, "daylight_through_a_10_nm_film_percent": 25, "width_of_hyperbolic_range_eV": 0.0, "absorption_of_a_small_sphere_in_water_um2_per_um3": {"400 to 700 nm": 12, "700 to 1350 nm": 5.1}, "mean_interband_ε2_from_800_to_2500_nm": 19}, "structure": {"cell": {"a": 4.069, "b": 6.466, "c": 13.468}, "sites": [["Tm", "2a", 0, 0, 0], ["Tm", "4j", 0.5, 0, 0.3705], ["Cu", "8l", 0, 0.3086, 0.3304], ["Si", "4h", 0, 0.1856, 0.5], ["Si", "4i", 0, 0, 0.2162]], "relaxed_in": "r²SCAN", "starting_structure": "a calculated one from the Materials Project"}, "ground_state": {"method": "r²SCAN", "program": "our DFT code", "energy_above_hull_meV_per_atom": 0, "magnetic_order_without_4f_moments": "none"}, "notes_on_the_results": {"notes": ["The free electrons' plasma energy is 3.24 eV (4.0 along a, 3.0 along b and 2.5 along c). The plasmon is given for light polarised along a, where the crystal conducts best. That polarisation's ε₁ first rises through zero at 1.14 eV, but with an ε₂ of 15 that is too damped to count as a plasmon. The lowest zero that is sharp, or has little loss, is the plasmon at 16.37 eV.", "Up to 8 eV, the mean ε₂ of the transitions between bands has a local peak of 22 at 1.8 eV. For light polarised along a, the ε₂ of the transitions between bands is already over 1 at 0.3 eV, the lowest energy that is looked at, so no onset is given. A clear window, in which it stays under 1 just above the plasmon, is looked for only where the plasmon lies under 5 eV.", "At 633 nm, depending on the polarisation, it reflects 51% along a, 48% along b and 51% along c, a contrast of 3 points.", "The absorption of a small sphere of it in water has no strong, clear peak between 0.5 and 5 eV, but rises to 53 μm² per μm³ by 5 eV. The sphere's plasmon needs ε₁ near −3.5 and a small ε₂.", "From 3.30 eV to 4.16 eV, ε₁ is negative for one polarisation and positive for another, and that is the widest of several such stretches. But to count as hyperbolic it has to be larger in size than ε₂ in both, and no such range is 0.05 eV wide. Within that stretch it comes nearest at 3.92 eV, where ε is −0.12 + 14i along a, −5.3 + 15i along b and 2.2 + 13i along c."]}, "run_times": {"this_property": ["Our DFT code, r²SCAN single point with independent-particle optics (11 atoms, 432 k-points, 69 empty bands): 21 min on 4 vCPUs (AMD EPYC)."]}}